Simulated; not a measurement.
{"formula": "PbZrO4", "space_group": "I4_1/a", "property": "quasiparticle band gap", "method": {"name": "G₀W₀ from r²SCAN, without phonons or spin–orbit coupling, but for the values that name the coupling", "program": "dft", "known_error": "In our tests on 47 oxides of early transition metals, G₀W₀ from r²SCAN was nearly always too wide: by 0.3 eV on average against ten band gaps, and by 1.2 against 37 edges of absorption. With Ti, V or Cr that is probably partly because our basis is incomplete."}, "notes": ["For the gap with spin–orbit coupling, each band edge is moved as the coupling moves it in r²SCAN.", "Excitons absorb light below this gap: by some tens of meV in a covalent semiconductor, by up to several tenths of an eV in an oxide, and by 1 to 4 eV where molecular ions or separate groups, such as NO₂⁻ or VO₄³⁻, hold them.", "The DFT code gives the quasiparticle levels, and our own scripts extrapolate them in plane waves and k-points and interpolate them onto a denser mesh of k-points.", "Coordinates of k are in the reciprocal axes of the conventional cell."], "caution": "Some of these results are doubtful; see the notes after them.", "values": {"band_gap_eV": 3.04, "gap_type": "direct, or nearly so", "valence_top_at": "Γ", "conduction_bottom_at": "Γ", "least_direct_gap_eV": 3.04, "numerical_error_eV": 0.06, "quasiparticle_weight_at_valence_top": 0.74, "quasiparticle_weight_at_conduction_bottom": 0.79, "gap_between_the_same_states_in_r²SCAN_eV": 2.05, "gap_between_the_same_states_with_bare_exchange_eV": 10.1, "band_gap_with_spin_orbit_eV": 3.06, "least_direct_gap_with_spin_orbit_eV": 3.06}, "structure": {"origin_choice": 2, "cell": {"a": 5.209, "c": 10.763}, "sites": [["Pb", "4a", 0, 0.25, 0.125], ["Zr", "4b", 0, 0.25, 0.625], ["O", "16f", 0.2166, 0.0267, 0.7816]], "relaxed_in": "r²SCAN", "starting_structure": "a calculated one from the Open Quantum Materials Database"}, "ground_state": {"method": "r²SCAN", "program": "dft", "energy_above_hull_meV_per_atom": 47, "band_gap_eV": 2.05, "band_gap_with_spin_orbit_eV": 2.07, "magnetic_order": "none"}, "notes_on_the_results": {"notes": ["Other k-points, in another valley or along a flat band, lie so near an edge in energy that whether the gap is direct is too close to tell. Taken at face value, the valence band is 0.04 eV lower at a point near k = (0.17, 0, 0.33) than at Γ.", "On 32 k-points, with the screening and the empty bands cut off at 100 eV, G₀W₀'s gap is an unconverged 2.85 eV. Extrapolating the mesh, from 16 and 32 points, changes that by 0.00 eV. Extrapolating the basis, by runs with harder PAW files and cutoffs of up to 260 eV on a coarser mesh, and by a remainder that is fitted to higher cutoffs in small cells, changes it by +0.19 eV. The numerical error is about ±0.06 eV, mostly from the basis."]}, "run_times": {"this_property": ["G₀W₀@r²SCAN quasiparticle energies with their ground state, 5 runs (12 atoms): from 6 s (2×2×2 k-mesh, 382 bands, 100 eV screening cutoff) to 20 s (2×2×2 k-mesh, 761 bands, 165 eV screening cutoff) on 4 vCPUs (AMD EPYC), summing to 63 s.", "G₀W₀@r²SCAN quasiparticle energies with their ground state (12 atoms, 2×2×2 k-mesh, 1,448 bands, 260 eV screening cutoff): 18 s on 16 vCPUs (AMD EPYC).", "r²SCAN single point with band energies, 2 runs (12 atoms, 75 k-points): 3 s (bands at 4 k-points) and 3 s (bands at 1 k-point) on 4 vCPUs (AMD EPYC 9R45).", "r²SCAN+SOC single point with band energies (12 atoms, 75 k-points, with a search for the band edges over many further k-points): 40 s on 4 vCPUs (Intel Xeon Platinum 8488C).", "Together these used 12 vCPU-minutes."]}}